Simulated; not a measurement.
{"formula": "Na2Ag2CdCl6", "space_group": "C2/m", "property": "band gap", "method": {"name": "HSE06, without phonons or spin–orbit coupling, but for the values that name the coupling", "program": "dft", "known_error": "In our tests on 80 compounds of Cu or Ag, HSE06 missed the measured gap by 0.35 eV on average, and was usually too narrow."}, "notes": ["HSE06's band edges were sought on its k-mesh, at points where the ground state's bands lie at or near their edges, and where its own levels pointed to a narrower gap. So a place that symmetry doesn't fix is usually taken from those bands, and is only rough.", "Coordinates of k are in the reciprocal axes of the conventional cell."], "values": {"band_gap_eV": 3.78, "gap_type": "indirect", "valence_top_at": "near k = (0.39, 0.06, 0.33)", "conduction_bottom_at": "Γ", "least_direct_gap_eV": 4.01, "least_direct_gap_at": "Γ", "band_gap_with_spin_orbit_eV": 3.75}, "structure": {"cell": {"a": 6.878, "b": 11.796, "c": 6.681, "beta": 109.06}, "sites": [["Na", "4g", 0, 0.3362, 0], ["Ag", "4h", 0, 0.173, 0.5], ["Cd", "2a", 0, 0, 0], ["Cl", "4i", 0.2329, 0, 0.7645], ["Cl", "8j", 0.2316, 0.1641, 0.244]], "relaxed_in": "r²SCAN", "starting_structure": "a calculated one from the Alexandria database"}, "ground_state": {"method": "r²SCAN", "program": "dft", "energy_above_hull_meV_per_atom": 13, "band_gap_eV": 2.84, "magnetic_order": "none"}, "notes_on_the_results": {"notes": ["The gap with spin–orbit coupling is HSE06's, less the 0.03 eV that the coupling takes from the gap in r²SCAN on this structure."]}, "run_times": {"this_property": ["HSE06 single point with band energies (11 atoms, 36 k-points, bands at 5 k-points): 38 s on 16 vCPUs (Intel Xeon).", "r²SCAN+SOC single point with band energies (11 atoms, 36 k-points, with a search for the band edges over many further k-points): 23 s on 16 vCPUs (Intel Xeon).", "Together these used 16 vCPU-minutes.", "Of these, the runs added for a study of the band edges with spin–orbit coupling (methods run: r²SCAN+SOC) used 6.1 vCPU-minutes.", "A calculation may also rest on runs that weren't added for it."]}}